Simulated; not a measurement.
{"formula": "LiAgCaBr4", "space_group": "Imma", "property": "electric field gradients and quadrupole couplings", "method": {"name": "r²SCAN+rVV10", "program": "dft", "known_error": "In our tests on 74 crystals, 83 quadrupole couplings of various elements lay typically 10% from the measured ones, and within 25% four times in five, though small ones can be far off."}, "notes": ["The gradients are for atoms at rest. Vzz is the tensor's principal value of largest size. A coupling is the size of eQVzz/h, for the isotope's tabulated quadrupole moment Q (Stone, IAEA, INDC(NDS)-0833, 2021). A site's number counts its element's sites in the structure's order.", "The remaining notes are on the crystal's structure and ground state.", "r²SCAN+rVV10 puts Cu's and Ag's filled d levels too high, so such a compound's gap is typically 1 to 2 eV too narrow, and can close."], "values": {"sites": {"Li": {"Vzz_1e21_V_per_m2": 0.039, "asymmetry": 0.22, "isotope": "7Li", "quadrupole_coupling_size_MHz": 0.038, "highest_NQR_line_MHz": 0.019}, "Ag": {"Vzz_1e21_V_per_m2": -5.93, "asymmetry": 0.4}, "Ca": {"Vzz_1e21_V_per_m2": -0.89, "asymmetry": 0.54, "isotope": "43Ca", "quadrupole_coupling_size_MHz": 0.881, "highest_NQR_line_MHz": 0.183}, "Br1": {"Vzz_1e21_V_per_m2": 13.6, "asymmetry": 0.13, "Vzz_axis": "towards a neighbouring Ag", "isotope": "79Br", "quadrupole_coupling_size_MHz": 102, "highest_NQR_line_MHz": 50.9}, "Br2": {"Vzz_1e21_V_per_m2": 8.08, "asymmetry": 0.39, "Vzz_axis": "towards a neighbouring Ag", "isotope": "79Br", "quadrupole_coupling_size_MHz": 60.3, "highest_NQR_line_MHz": 30.9}}}, "structure": {"cell": {"a": 7.974, "b": 8.517, "c": 11.414}, "sites": [["Li", "4c", 0.25, 0.25, 0.25], ["Ag", "4e", 0, 0.25, 0.6616], ["Ca", "4a", 0, 0, 0], ["Br", "8h", 0, 0.0339, 0.2491], ["Br", "8i", 0.2443, 0.25, 0.0026]], "relaxed_in": "r²SCAN+rVV10", "starting_structure": "a calculated one from the Alexandria database"}, "ground_state": {"method": "r²SCAN+rVV10", "program": "dft", "energy_above_hull_meV_per_atom": 22, "magnetic_order": "none"}, "notes_on_the_results": {"notes": ["By Löwdin's projections, Br1's p orbital along the axis of Vzz holds 1.81 electrons, and the two across it 1.89 each on average; Br2's p orbital along the axis of Vzz holds 1.82 electrons, and the two across it 1.86 each on average. These counts move charge from anions to cations, so they compare only between sites with like neighbours, and to about 0.03 electron. In our tests an imbalance of under 0.2 electron followed the gradient poorly."]}, "run_times": {"this_property": ["r²SCAN+rVV10 single point with electric field gradients (14 atoms, 5×5×5 k-mesh): 12 s on 16 vCPUs (Intel Xeon).", "r²SCAN+rVV10 single point (14 atoms, 5×5×5 k-mesh): 6 s on 16 vCPUs (AMD EPYC).", "Together these used 4.8 vCPU-minutes."]}}